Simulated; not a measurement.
{"material": "amorphous Y₂O₃", "defect": "Si in place of O", "method": "These results are calculated by density functional theory, in the hybrid HSE06 unless a key names another functional. The film is modelled by 6 periodic cells, with no surface, which were chosen from 12 for a low energy and a wide gap. First the learned potential PET-MAD-S 1.6 quenched them from the melt at about 600 K/ps, with springs to keep hot anions from pairing. r²SCAN then aged each by keeping whichever of over 100 local disturbances lowered it, and r²SCAN+rVV10 relaxed it to zero stress. Plain r²SCAN then relaxed its atoms once more. Each site is a random O atom of a cell. The film only relaxes about the defect, and isn't melted or annealed with it, so an impurity that was there during growth may be bonded otherwise. Our plane-wave PAW DFT code relaxed each charge at fixed volume and spin, first in r²SCAN (500 eV) from distorted starts and from the neighbouring charges' structures, and then in HSE06 (450 eV) from the best of those, at the k-point (¼, ¼, ¼), with Γ too for the band edges. Spin–orbit coupling and zero-point motion are left out. Charged cells have Kumagai and Oba's correction, and vertical levels that of Gake et al., both in our own code, with the film's dielectric constants from perturbation theory in r²SCAN, at Γ in one to three of its cells.", "known_error": "In our tests, mostly on vacancies, H and main-group guests in oxides and nitrides, a site's thermodynamic level in HSE06 moved by 0.05 eV in VASP at the same structures (root mean square), by 0.2 in a cell four times as large, and by 0.2 with 60% more starts, which moved a mean of six sites by 0.1. Most hardly moved, and a few by 1 eV or more. Those starts moved HSE06's vertical levels by 0.4 eV, and formation energies in both HSE06 and r²SCAN by 0.2, apart from two sites in Si₃N₄. Where we compared them, HSE06's gaps of such cells lay from about 1.5 eV under measured ones (SiO₂ and AlN) to about 1 over (Nb₂O₅), so whether a level near an edge is in a real film's gap isn't settled.", "check_against_measurements": "In HSE06, eleven vertical levels in amorphous oxides were 0.9 eV from measured absorption, photoemission and detrapping energies (root mean square), which misses our bar of 0.6, though an absorption also has the attraction that these leave out. The error in a change was 1.2 eV, against 2.1 for predicting none. HSE06's thermodynamic levels in two silicate glasses failed against redox potentials in melts: under 80% of pairs were in order, and changes were worse than predicting none. A melt compensates each charge and these cells don't, and the errors follow the defect's charge, by about 1 eV for each unit.", "definitions": "A level is the Fermi level at which two relaxed charges are equal in energy, whatever barrier lies between them. A vertical level keeps the atoms of its first charge, and has no attraction between electron and hole. Each method's edges are its own highest filled and lowest empty levels of the same cell with nothing added. They can be tail states, and they and the film's own traps can lie on the miscoordinated atoms that a fast quench leaves. U is the level at which a charge gains an electron less that at which it loses one. It is given only at sites where every carrier is on or beside the defect, so its mean needn't be the difference of the mean levels. A carrier counts as spread if under about half of it lies in a sphere of 15 atoms' volume. So small a cell can't hold a shallow, hydrogen-like state. A state with no unpaired electron is spin-restricted. Each method has its own state of each charge, which is the lowest that it found, except that one with a spread carrier has to be 0.7 eV lower to count, and one with a carrier trapped elsewhere 0.5 eV. Charges that weren't tried can be lower, as the film itself can trap further carriers. A bond is any contact within 0.45 Å of the covalent radii's sum that no third atom bridges at over 80°. Formation energies have the Fermi level at the method's own valence edge, and exchange atoms with Si and O₂ molecules. They leave out what the glass itself gained, where undoing the defect shows a gain. An atom's spin or share is that in its Voronoi cell.", "charges_tried": ["+2", "+1", "0", "−1", "−2"], "site": "6 of 6", "place_angstrom": [8.04, 4.28, 8.83], "bonds_of_the_O_that_was_there_in_r2scan": "Y at 2.25, Y at 2.25, Y at 2.31, Y at 2.35 Å", "the_host_cells_atoms_by_number_of_bonds_in_r2scan": {"O": {"3": 6, "4": 49, "5": 8}, "Y": {"5": 8, "6": 24, "7": 10}}, "structure_before_relaxing_made_from_the_r2scan_host": {"lattice_angstrom": [[11.605, -0.215, 0.183], [-0.215, 11.305, 0.391], [0.176, 0.379, 11.772]], "positions_angstrom": {"O1": [-0.41, 0.93, 12.12], "O2": [6.47, 3.55, 2.12], "O3": [4.42, 1.13, 8.62], "O4": [11.68, 0.71, 3.46], "O5": [8.88, 2.9, -0.3], "O6": [1.23, 11.81, 10.19], "O7": [3.0, 3.74, 3.3], "O8": [2.15, 9.4, 5.01], "O9": [9.16, 2.16, 5.66], "O10": [8.47, 10.74, 4.76], "O11": [7.64, 7.24, 1.96], "O12": [4.98, 7.55, 0.39], "O13": [4.86, 3.92, 7.53], "O14": [8.66, 6.51, 5.47], "O15": [3.49, 5.86, 12.77], "O16": [0.85, 2.41, 6.83], "O17": [4.83, 4.09, 11.11], "O18": [11.3, 9.47, 8.98], "O19": [5.01, 6.1, 3.46], "O20": [5.11, 1.3, 1.24], "O21": [7.23, 9.46, 10.69], "O22": [4.6, -0.33, 10.94], "O23": [2.34, 4.78, 6.67], "O24": [6.36, 1.34, 4.34], "O25": [8.98, 1.95, 2.37], "O26": [11.36, -3.45, 5.2], "O27": [9.47, 0.13, 8.79], "O28": [1.27, 5.85, 9.19], "O29": [10.18, 9.02, 3.08], "O30": [7.47, 10.83, 1.96], "O31": [4.38, 6.94, 6.11], "O32": [2.37, 1.24, 0.44], "O33": [9.74, 6.92, 9.36], "O34": [5.02, 9.41, 8.68], "O35": [10.98, -0.19, 6.25], "O36": [11.0, 2.53, 9.35], "O37": [3.23, 0.76, 3.18], "O38": [2.44, 7.26, 3.02], "O39": [6.64, 6.77, 8.23], "O40": [6.85, 1.7, 10.5], "O41": [1.17, 6.44, 0.11], "O42": [11.4, 6.46, 3.01], "O43": [8.24, 9.14, 7.31], "O44": [4.02, 2.17, 5.59], "O45": [4.13, 6.34, 9.62], "O46": [10.5, 8.8, 11.59], "O47": [11.62, 3.65, 3.72], "O48": [10.12, 5.8, 12.34], "O49": [1.66, 9.56, 1.69], "O50": [8.98, 4.79, 3.36], "O51": [2.45, 3.23, 9.67], "O52": [2.2, -0.04, 7.03], "O53": [4.93, 9.97, 5.59], "O54": [4.92, 9.47, 2.63], "O55": [7.24, 1.13, 7.72], "O56": [1.97, 8.42, 8.15], "O57": [10.48, 4.89, 6.88], "O58": [6.31, 4.12, 5.04], "O59": [6.84, 8.33, 4.67], "O60": [0.95, 3.95, 12.55], "O61": [1.82, 8.77, -0.97], "O62": [6.85, 6.02, 11.0], "Y63": [6.01, 2.39, 6.48], "Y64": [12.11, 10.28, 11.99], "Y65": [0.63, 9.45, 6.77], "Y66": [9.24, 9.2, 9.6], "Y67": [9.89, -0.1, 2.38], "Y68": [11.25, 1.9, 5.21], "Y69": [2.97, 6.59, 7.81], "Y70": [7.95, 2.93, 3.99], "Y71": [4.27, 2.02, 10.8], "Y72": [4.12, 8.07, 4.18], "Y73": [10.21, 3.65, 1.7], "Y74": [6.04, 11.23, 9.72], "Y75": [6.54, 8.94, 1.12], "Y76": [1.57, 5.32, 2.31], "Y77": [12.02, 4.1, 8.07], "Y78": [7.13, 6.16, 3.88], "Y79": [2.92, 10.37, 9.27], "Y80": [4.12, 4.8, 5.22], "Y81": [8.73, 6.05, 7.61], "Y82": [3.48, 10.9, 1.71], "Y83": [4.79, 2.4, 3.14], "Y84": [0.05, 0.7, 8.11], "Y85": [0.46, 7.74, 9.99], "Y86": [3.21, 11.25, 5.59], "Y87": [0.73, 8.62, 3.51], "Y88": [3.0, 2.51, 7.56], "Y89": [2.8, 7.74, 0.74], "Y90": [7.24, 1.73, 0.84], "Y91": [6.44, 10.56, 4.01], "Y92": [8.85, 5.36, 10.76], "Y93": [1.61, 2.08, 2.36], "Y94": [0.57, 1.98, -0.86], "Y95": [9.12, 8.68, 5.16], "Y96": [5.59, 5.66, 12.82], "Y97": [9.82, 7.26, 1.63], "Y98": [5.84, 4.81, 9.26], "Y99": [2.65, 5.15, 10.88], "Y100": [10.55, 5.49, 4.78], "Y101": [6.04, 8.44, 6.84], "Y102": [8.75, 2.23, 9.43], "Y103": [8.59, 11.41, 6.92], "Y104": [5.78, 7.83, 10.08], "Si105": [8.04, 4.28, 8.83]}}, "gap_in_hse06_ev": 5.1, "gap_in_r2scan_ev": 4.08, "levels": [{"charges": "+2/+1", "above_valence_edge_in_hse06_ev": 3.32, "below_conduction_edge_in_hse06_ev": 1.79, "above_valence_edge_in_r2scan_ev": 2.44}, {"charges": "+1/0", "above_valence_edge_in_hse06_ev": 2.93, "below_conduction_edge_in_hse06_ev": 2.18, "above_valence_edge_in_r2scan_ev": 2.1}, {"charges": "0/−1", "above_valence_edge_in_hse06_ev": 3.63, "below_conduction_edge_in_hse06_ev": 1.47, "above_valence_edge_in_r2scan_ev": 2.78}, {"charges": "−1/−2", "above_valence_edge_in_hse06_ev": 3.76, "below_conduction_edge_in_hse06_ev": 1.34, "above_valence_edge_in_r2scan_ev": 3.02}, {"charges": "+2/0", "above_valence_edge_in_hse06_ev": 3.12, "below_conduction_edge_in_hse06_ev": 1.98, "above_valence_edge_in_r2scan_ev": 2.27}], "vertical_levels": [{"from_charge": "+2", "to_charge": "+1", "above_valence_edge_in_hse06_ev": 4.34, "below_conduction_edge_in_hse06_ev": 0.76}, {"from_charge": "+1", "to_charge": "+2", "above_valence_edge_in_hse06_ev": 2.2, "below_conduction_edge_in_hse06_ev": 2.9}, {"from_charge": "+1", "to_charge": "0", "above_valence_edge_in_hse06_ev": 4.44, "below_conduction_edge_in_hse06_ev": 0.66}, {"from_charge": "0", "to_charge": "+1", "above_valence_edge_in_hse06_ev": 1.98, "below_conduction_edge_in_hse06_ev": 3.12}, {"from_charge": "0", "to_charge": "−1", "above_valence_edge_in_hse06_ev": 5.1, "below_conduction_edge_in_hse06_ev": 0.01}, {"from_charge": "−1", "to_charge": "0", "above_valence_edge_in_hse06_ev": 2.0, "below_conduction_edge_in_hse06_ev": 3.11}, {"from_charge": "−1", "to_charge": "−2", "above_valence_edge_in_hse06_ev": 4.63, "below_conduction_edge_in_hse06_ev": 0.48}, {"from_charge": "−2", "to_charge": "−1", "above_valence_edge_in_hse06_ev": 2.89, "below_conduction_edge_in_hse06_ev": 2.22}], "u_by_charge_in_hse06_ev": {"+1": -0.39, "0": 0.7, "−1": 0.13}, "states_in_hse06": [{"charge": "+2", "unpaired_electrons": 0, "carriers": "on or beside the defect", "lowest_of_the_charges_tried_at_fermi_levels": "below 3.12 eV", "formation_energy_in_r2scan_ev": 2.94, "correction_included_in_hse06_ev": 0.53, "bonds_of_the_added_Si": "O at 1.68, O at 1.72, Y at 2.79 Å", "new_bonds_between_anions": ["O9–Si105 at 1.68 Å", "O57–Si105 at 1.72 Å"], "other_minima": [{"uncorrected_energy_over_this_in_hse06_ev": 0.22, "unpaired_electrons": 2, "carriers": "some trapped elsewhere in the film"}], "unpaired_electrons_tried_in_either_method": [0, 2], "starts": {"HSE06": 2, "r²SCAN": 16}, "largest_force_ev_per_angstrom": 0.019, "relaxed_positions_of_atoms_that_moved_over_0.15_angstrom": {"O9": [9.21, 3.1, 5.48], "O36": [11.08, 2.51, 9.47], "O43": [8.31, 8.93, 7.27], "O50": [8.94, 4.91, 3.12], "O51": [2.36, 3.29, 9.56], "O55": [7.2, 0.95, 7.54], "O57": [10.31, 4.82, 7.06], "O58": [6.18, 4.1, 4.89], "Y66": [9.34, 9.22, 9.9], "Y70": [7.81, 3.1, 3.72], "Y77": [12.14, 4.04, 8.19], "Y81": [8.75, 6.62, 7.53], "Y95": [9.12, 8.67, 4.99], "Y96": [5.58, 5.61, 12.68], "Y98": [5.74, 4.85, 9.14], "Y100": [10.42, 5.31, 4.68], "Y102": [8.88, 2.06, 9.5], "Y103": [8.61, 11.12, 7.09], "Si105": [9.27, 3.45, 7.12]}}, {"charge": "+1", "unpaired_electrons": 1, "carriers": "on or beside the defect", "formation_energy_in_r2scan_ev": 5.38, "correction_included_in_hse06_ev": 0.18, "bonds_of_the_added_Si": "O at 1.78, O at 1.80, Y at 2.83, Y at 3.21 Å", "new_bonds_between_anions": ["O9–Si105 at 1.80 Å", "O57–Si105 at 1.78 Å"], "atoms_with_most_spin": [{"atom": "Y92", "spin": 0.23, "from_the_added_atom_angstrom": 4.1, "bonds": "O at 2.04, O at 2.11, O at 2.21, O at 2.24 Å"}, {"atom": "Si105", "spin": 0.2}, {"atom": "Y102", "spin": 0.11, "from_the_added_atom_angstrom": 2.8, "bonds": "O at 2.19, O at 2.21, O at 2.25, O at 2.27, Si at 2.83 Å"}], "other_minima": [{"uncorrected_energy_over_this_in_hse06_ev": 0.09, "unpaired_electrons": 1}], "unpaired_electrons_tried_in_either_method": [1, 3], "starts": {"HSE06": 2, "r²SCAN": 13}, "largest_force_ev_per_angstrom": 0.03, "relaxed_positions_of_atoms_that_moved_over_0.15_angstrom": {"O9": [9.13, 2.39, 5.67], "O36": [11.19, 2.43, 9.49], "O43": [8.35, 8.99, 7.29], "O55": [6.92, 0.61, 7.32], "O57": [10.16, 4.63, 6.85], "O58": [6.08, 4.01, 4.82], "Y70": [7.85, 3.02, 3.88], "Y81": [8.67, 6.44, 7.53], "Y94": [0.71, 1.93, -0.77], "Y102": [9.04, 2.09, 9.68], "Si105": [8.93, 3.38, 7.16]}}, {"charge": "0", "unpaired_electrons": 0, "carriers": "on or beside the defect", "lowest_of_the_charges_tried_at_fermi_levels": "above 3.12 eV and below 3.63 eV", "formation_energy_in_r2scan_ev": 7.48, "bonds_of_the_added_Si": "O at 1.87, Y at 2.80, Y at 3.10, Y at 3.15, Y at 3.38 Å", "new_bonds_between_anions": ["O57–Si105 at 1.87 Å"], "shortest_new_or_shortened_unbridged_contacts_between_the_films_cations": ["Y77–Y92 at 4.08 Å"], "other_minima": [{"uncorrected_energy_over_this_in_hse06_ev": 0.71, "unpaired_electrons": 2}], "unpaired_electrons_tried_in_either_method": [0, 2], "starts": {"HSE06": 2, "r²SCAN": 19}, "largest_force_ev_per_angstrom": 0.021, "relaxed_positions_of_atoms_that_moved_over_0.15_angstrom": {"O1": [-0.54, 0.91, 11.95], "O3": [4.61, 1.43, 8.56], "O5": [8.91, 3.0, -0.17], "O9": [9.23, 2.04, 5.54], "O13": [4.75, 4.08, 7.39], "O17": [4.97, 4.14, 10.97], "O23": [2.16, 4.82, 6.68], "O33": [9.8, 7.06, 9.4], "O36": [11.23, 2.42, 9.45], "O39": [6.6, 6.95, 8.17], "O40": [7.02, 1.62, 10.49], "O43": [8.39, 8.98, 7.23], "O53": [4.82, 9.96, 5.46], "O55": [6.83, 0.33, 7.15], "O57": [9.98, 4.71, 7.0], "O58": [6.14, 3.98, 4.88], "O62": [6.93, 6.04, 10.83], "Y63": [5.97, 2.26, 6.54], "Y66": [9.32, 9.27, 9.75], "Y77": [11.81, 4.08, 8.1], "Y81": [8.69, 6.67, 7.53], "Y88": [2.98, 2.66, 7.55], "Y94": [0.72, 1.95, -0.78], "Y95": [9.11, 8.68, 5.01], "Y96": [5.64, 5.58, 12.62], "Y98": [5.87, 4.92, 9.03], "Y101": [5.97, 8.66, 6.83], "Y102": [9.14, 1.98, 9.89], "Si105": [8.58, 3.91, 7.93]}}, {"charge": "−1", "unpaired_electrons": 1, "carriers": "on or beside the defect", "lowest_of_the_charges_tried_at_fermi_levels": "above 3.63 eV and below 3.76 eV", "formation_energy_in_r2scan_ev": 10.26, "correction_included_in_hse06_ev": 0.05, "bonds_of_the_added_Si": "Y at 2.80, Y at 2.83, Y at 2.90, Y at 3.05, Y at 3.08 Å", "atoms_with_most_spin": [{"atom": "Si105", "spin": 0.62}, {"atom": "Y98", "spin": 0.12, "from_the_added_atom_angstrom": 2.8, "bonds": "O at 2.15, O at 2.27, O at 2.31, O at 2.34, O at 2.40, Si at 2.83 Å"}], "unpaired_electrons_tried_in_either_method": [1], "starts": {"HSE06": 1, "r²SCAN": 14}, "largest_force_ev_per_angstrom": 0.021, "relaxed_positions_of_atoms_that_moved_over_0.15_angstrom": {"O1": [-0.64, 0.92, 11.87], "O3": [4.63, 1.43, 8.59], "O5": [8.9, 2.95, -0.09], "O13": [4.72, 4.07, 7.42], "O36": [11.2, 2.41, 9.44], "O40": [7.08, 1.4, 10.67], "O43": [8.43, 8.96, 7.27], "O55": [6.81, 0.26, 7.15], "O57": [10.54, 5.18, 6.88], "O58": [6.14, 3.97, 4.92], "Y63": [5.97, 2.25, 6.63], "Y77": [11.86, 4.11, 8.07], "Y81": [8.78, 6.44, 7.52], "Y96": [5.61, 5.59, 12.68], "Y98": [5.79, 4.91, 9.09], "Y101": [6.02, 8.62, 6.87], "Y102": [9.18, 1.83, 10.06], "Si105": [8.19, 3.68, 8.21]}}, {"charge": "−2", "unpaired_electrons": 0, "lowest_of_the_charges_tried_at_fermi_levels": "above 3.76 eV", "formation_energy_in_r2scan_ev": 13.28, "correction_included_in_hse06_ev": 0.31, "bonds_of_the_added_Si": "Y at 2.68, Y at 2.79, Y at 2.84, Y at 3.04, Y at 3.07 Å", "unpaired_electrons_tried_in_either_method": [0], "starts": {"HSE06": 1, "r²SCAN": 8}, "largest_force_ev_per_angstrom": 0.029, "relaxed_positions_of_atoms_that_moved_over_0.15_angstrom": {"O3": [4.62, 1.43, 8.58], "O5": [8.89, 2.94, -0.13], "O9": [9.29, 2.01, 5.5], "O13": [4.73, 4.09, 7.43], "O14": [8.69, 6.53, 5.3], "O26": [11.34, -3.28, 5.11], "O36": [11.18, 2.38, 9.48], "O39": [6.63, 6.94, 8.21], "O40": [7.03, 1.39, 10.66], "O43": [8.42, 8.98, 7.24], "O55": [6.82, 0.32, 7.16], "O57": [10.78, 5.49, 6.84], "O58": [6.13, 3.97, 4.89], "Y63": [5.98, 2.31, 6.67], "Y77": [11.73, 4.12, 8.09], "Y81": [8.85, 6.45, 7.49], "Y88": [2.95, 2.69, 7.56], "Y94": [0.71, 1.94, -0.79], "Y96": [5.6, 5.59, 12.67], "Y98": [5.82, 4.92, 9.08], "Y101": [6.02, 8.6, 6.86], "Y102": [9.05, 1.97, 9.89], "Si105": [8.24, 3.8, 8.1]}}]}